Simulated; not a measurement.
{"formula": "Sr2TaN3", "space_group": "Cmcm", "property": "spin–orbit splittings at the band edges", "method": {"name": "r²SCAN with spin–orbit coupling", "program": "dft", "known_error": "In our tests on 11 semiconductors with no atom heavier than tellurium, r²SCAN's split-off energies were typically 5% under the measured ones (in Carrier and Wei, arXiv:cond-mat/0403409), while its gaps are usually too narrow, and its spin splittings have had only one test against measurement (Sakano et al., arXiv:1205.3005)."}, "notes": ["The bands, and so the gap, were made self-consistent with spin–orbit coupling, with no atom moved.", "The crystal has an inversion, which with time reversal keeps every level twofold, so no band's spins are split.", "Coordinates of k are in the reciprocal axes of the conventional cell.", "The remaining notes are on the crystal's structure and ground state.", "The gap in r²SCAN is typically 20 to 30% too narrow, by our tests."], "caution": "The crystal's structure or ground state is in some doubt; see the notes after the results.", "values": {"r²SCAN_gap_without_the_coupling_eV": 1.22, "r²SCAN_gap_with_the_coupling_eV": 1.22, "valence_top_at": "zone-boundary point k = (1, 0, 0)", "conduction_bottom_at": "zone-boundary point k = (1, 0, 0)", "valence_spin_splitting_meV": 0, "valence_spin_splitting_coefficient_α_eV_Å": 0, "conduction_spin_splitting_meV": 0, "conduction_spin_splitting_coefficient_α_eV_Å": 0}, "structure": {"cell": {"a": 9.955, "b": 6.784, "c": 5.739}, "sites": [["Sr", "8g", 0.1672, 0.1549, 0.25], ["Ta", "4c", 0, 0.5923, 0.25], ["N", "4c", 0, 0.8689, 0.25], ["N", "8e", 0.3605, 0, 0]], "relaxed_in": "r²SCAN", "starting_structure": "a calculated one from the Alexandria database"}, "ground_state": {"method": "r²SCAN", "program": "dft", "energy_above_hull_meV_per_atom": 50, "magnetic_order": "none"}, "notes_on_the_results": {"notes": ["Without the coupling, neither edge is a threefold level that lies clear of the other bands, so no split-off energy is given.", "The remaining notes are on the crystal's structure and ground state.", "The crystal lies 50 meV per atom above another structure of this formula, a measured one (COD 1531138) in space group C2/c."]}, "run_times": {"this_property": ["r²SCAN+SOC single point with band energies (12 atoms, 48 k-points, with a search for the band edges over many further k-points): 15 s on 16 vCPUs (AMD EPYC)."]}}